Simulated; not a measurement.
{"material": "Sr", "space_group": "Im-3m (229)", "method": "Plane-wave PAW DFT in our DFT code, on a perfect, fully ordered crystal, which may really be disordered, or stable only at another pressure or temperature. The main method, r²SCAN, relaxed it at 0 K within its space group, and searched its primitive cell for a lower electronic or magnetic state. Its Fermi surface is in r²SCAN, PBEsol, LAK (the meta-GGA of Lebeda, Aschebrock and Kümmel), HSE06 and r²SCAN with spin–orbit coupling, all from that structure and any moments, with no further search. Spin–orbit coupling is left out unless it's named. The interpolated bands were cut into sheets at a row of energies, for a thermal mean at 295 K, and Chambers's formula was summed over the electrons' semiclassical orbits on them, without magnetic breakdown. Except in any section on phonons, the scattering isn't calculated. Every state is assumed to have either the same mean free path λ or the same relaxation time, whose size then cancels from the weak-field Hall coefficient. In HSE06 and r²SCAN with spin–orbit coupling the sheets are the program's coarser ones, since the run with the usual ones failed. The Hall tensors for assumed scattering in r²SCAN, PBEsol, LAK, HSE06 and r²SCAN with spin–orbit coupling, at 295 K, and any bands' parts of them, come instead from further runs, in which our own code summed the weak-field limit of Chambers's formula over the sheets' triangles, with no orbits. Those sheets were cut at the usual accuracy.", "definitions": "The Hall tensor R is that of E = (R B) × J, and is negative for electrons. Its mean is a third of its trace. The Hall density is 1/|eR|, from that mean, and counts the carriers only for a single round pocket. ρλ is the resistivity times an equal path, and its mean is that of the mean conductivity. The Hall mobility is the size of the mean R over the mean resistivity, so in an anisotropic metal it mixes directions. It's left out where the anisotropy is extreme, or puts it above the mobility for every choice of axes. The ballistic conductance is per area of the named plane. x lies along a, y in the plane of a and b, and z at right angles to both.", "tests": "Our tests, as shares of a Hall tensor's largest component (or of 0.5e-10 m³/C, if that is more), for assumed scattering: in the main method, finer meshes and sheets moved about 4,000 metals' tensors at 0 K by a median 0.3%, about one in 100 by over 10%, and the worst by 56%. Our own sum over the triangles stands in for the orbits where the usual sheets failed, where ρλ differs over tenfold between directions, or where the tensors at 0 and 295 K lie very far apart. In PBEsol, VASP with BoltzTraP2 repeated 131 cells of up to 8 atoms within a median 2.5% for equal paths and 5% for equal times, though a tenth were over about 20% off, and the worst 73%. The finer settings moved the mean transverse magnetoresistance at 100 T nm by a median 0.3% of itself and up to 20%, where it's over 0.001%. HSE06's k-mesh is twice as coarse as the others', and neither it nor the phonons' meshes were tested.", "lab_check": "Our Hall coefficients missed their lab check, which was fixed beforehand for equal paths. In 16 nonmagnetic elements at room temperature, the main method's differed from the measured ones by a median 59%, and had the wrong sign in 5 of the 14 that aren't near zero. For equal times they differed by 41%, with one of those signs wrong and another value near zero, and with the phonons' own scattering by 24% (in 15), with none wrong. Most of the measurements were taken at second hand, and one doubtful one was left out.", "series": ["Elemental metals: Hall coefficients"], "doubts": ["Some of these results are doubtful; see the notes after them."], "with_the_phonons'_scattering": {"method": "The linearised Boltzmann equation was solved at 295 K, at each functional's own 0 K lattice and without spin–orbit coupling, with harmonic phonons and their couplings from density-functional perturbation theory. It leaves out thermal expansion, anharmonicity, defects and all other scattering. The mean free path is ρλ over the resistivity, averaged over three axes.", "by_method": {"r²SCAN": {"Hall_coefficient_1e-10_m3_C": 18.0, "resistivity_uohm_cm": 22.0, "mean_free_path_nm": 11.6, "Hall_mobility_cm2_V_s": 82.0, "cell_lengths_A": [4.817, 4.817, 4.817]}, "PBEsol": {"Hall_coefficient_1e-10_m3_C": 25.8, "resistivity_uohm_cm": 20.2, "mean_free_path_nm": 15.0, "Hall_mobility_cm2_V_s": 130.0, "cell_lengths_A": [4.674, 4.674, 4.674]}, "RPBE": {"Hall_coefficient_1e-10_m3_C": 28.6, "resistivity_uohm_cm": 25.4, "mean_free_path_nm": 11.8, "Hall_mobility_cm2_V_s": 110.0, "cell_lengths_A": [4.868, 4.868, 4.868]}}, "the_resistivity's_lab_check": "This method passed its lab check on elemental metals. At room temperature the main method differed from the measured phonon-limited resistivities of 7 nonmagnetic cubic metals by 8% on average (6 too low), and gave no value for one hexagonal one. In the one magnet, whose scattering by spins it leaves out, it was 55% too low. It differed from less certain values for Ru by 13% on average (all too low)."}, "Hall_coefficient_at_295_K_for_assumed_scattering_1e-10_m3_C": {"r²SCAN": {"equal_relaxation_times": 13.0}, "PBEsol": {"equal_mean_free_paths": 11.4, "equal_relaxation_times": 29.4}, "LAK": {"equal_mean_free_paths": -0.2, "equal_relaxation_times": 8.82}, "HSE06": {"equal_mean_free_paths": -0.707, "equal_relaxation_times": 9.68}, "r²SCAN with spin–orbit coupling": {"equal_mean_free_paths": 1.34, "equal_relaxation_times": 13.2}}, "its_mean_for_equal_paths": {"sign": "The methods disagree on its sign.", "range_across_methods_1e-10_m3_C": 12.1, "as_percent_of_their_mean_size": 410.0, "equal_times_give_the_opposite_sign_in": ["LAK", "HSE06"]}, "from_that_mean": {"r²SCAN": {"sign": "as of holes", "Hall_density_1e22_per_cm3": 5.82, "Hall_density_per_atom": 3.25, "Hall_mobility_for_each_nm_of_path_cm2_V_s": 0.416}, "PBEsol": {"sign": "as of holes", "Hall_density_1e22_per_cm3": 0.55, "Hall_density_per_atom": 0.307, "Hall_mobility_for_each_nm_of_path_cm2_V_s": 3.4}, "r²SCAN with spin–orbit coupling": {"sign": "as of holes", "Hall_density_1e22_per_cm3": 4.67, "Hall_density_per_atom": 2.61, "Hall_mobility_for_each_nm_of_path_cm2_V_s": 0.501}}, "by_band_in_r²SCAN_for_equal_paths": {"about": "The bands near the Fermi level, upwards in energy, but for those with next to no part. Two that a screw axis sticks together on a face of the zone count as one.", "bands": [{"percent_of_the_conductivity": 49.7, "part_of_the_mean_Hall_coefficient_1e-10_m3_C": 12.4}, {"percent_of_the_conductivity": 50.3, "part_of_the_mean_Hall_coefficient_1e-10_m3_C": -11.3}]}, "magnetoresistance": {"about": "The rise of the resistivity in a field, in % and to no finer than 0.001, for equal paths. It depends only on the field times the path. A mean is over fields and currents along x, y and z. These values have no lab check.", "transverse_mean": {"r²SCAN": {"100 T nm": 4.2, "1000 T nm": 95.0}, "PBEsol": {"100 T nm": 4.0, "1000 T nm": 94.0}, "LAK": {"100 T nm": 4.0, "1000 T nm": 87.0}, "HSE06": {"100 T nm": 4.0, "1000 T nm": 96.0}, "r²SCAN with spin–orbit coupling": {"100 T nm": 3.9, "1000 T nm": 96.0}}, "longitudinal_mean": {"r²SCAN": {"100 T nm": 3.5, "1000 T nm": 79.0}, "PBEsol": {"100 T nm": 3.1, "1000 T nm": 78.0}, "LAK": {"100 T nm": 3.4, "1000 T nm": 77.0}, "HSE06": {"100 T nm": 3.7, "1000 T nm": 87.0}, "r²SCAN with spin–orbit coupling": {"100 T nm": 3.0, "1000 T nm": 72.0}}}, "Fermi_surface": {"r²SCAN": {"rho_lambda_1e-16_ohm_m2": 25.8, "mean_speed_1e5_m_s": 4.05, "ballistic_conductance_1e15_S_m2": {"(001)": 0.297, "(110)": 0.284, "(111)": 0.282}}, "PBEsol": {"rho_lambda_1e-16_ohm_m2": 33.4, "mean_speed_1e5_m_s": 3.87, "ballistic_conductance_1e15_S_m2": {"(001)": 0.226, "(110)": 0.22, "(111)": 0.223}}, "LAK": {"rho_lambda_1e-16_ohm_m2": 23.6, "mean_speed_1e5_m_s": 4.14, "ballistic_conductance_1e15_S_m2": {"(001)": 0.326, "(110)": 0.31, "(111)": 0.308}}, "HSE06": {"rho_lambda_1e-16_ohm_m2": 21.6, "mean_speed_1e5_m_s": 4.4, "ballistic_conductance_1e15_S_m2": {"(001)": 0.359, "(110)": 0.34, "(111)": 0.328}}, "r²SCAN with spin–orbit coupling": {"rho_lambda_1e-16_ohm_m2": 26.6, "mean_speed_1e5_m_s": 3.92, "ballistic_conductance_1e15_S_m2": {"(001)": 0.287, "(110)": 0.275, "(111)": 0.274}}}, "at_0_K": {"Hall_coefficient_1e-10_m3_C": {"r²SCAN": {"equal_mean_free_paths": -4.17, "equal_relaxation_times": 14.0}}, "largest_change_of_a_component_with_finer_meshes_and_sheets_in_r²SCAN": {"equal_mean_free_paths": {"1e-10_m3_C": 0.009, "percent_of_the_largest_component": 0.2}, "equal_relaxation_times": {"1e-10_m3_C": 0.047, "percent_of_the_largest_component": 0.3}}}, "copper_calculated_likewise": {"Hall_coefficient_at_295_K_1e-10_m3_C": {"with_the_phonons'_scattering": {"r²SCAN": -0.399, "PBEsol": -0.389, "RPBE": -0.477}, "equal_mean_free_paths": {"r²SCAN": -0.357, "PBEsol": -0.358, "LAK": -0.35, "HSE06": -0.375}, "equal_relaxation_times": {"r²SCAN": -0.452, "PBEsol": -0.453, "LAK": -0.444, "HSE06": -0.472}}, "transverse_magnetoresistance_at_100_T_nm_percent": {"r²SCAN": 0.027, "PBEsol": 0.027, "LAK": 0.027, "HSE06": 0.028}}, "structure_in_r²SCAN": {"conventional_cell": {"lengths_A": [4.8169, 4.8169, 4.8169], "angles_deg": [90.0, 90.0, 90.0]}, "primitive_vectors_A": [[-2.4084, 2.4084, 2.4084], [2.4084, -2.4084, 2.4084], [2.4084, 2.4084, -2.4084]], "fractional_sites": [["Sr", 0.0, 0.0, 0.0]]}, "notes_on_the_results": {"doubts": ["In r²SCAN the search found a spin-polarised state 36 meV an atom lower, with next to no net moment on any atom. It wasn't taken, so the values are those of the state without spin. r²SCAN tends to overstate metals' magnetism, so the real crystal may have no such state.", "In r²SCAN its bands' parts of the mean Hall coefficient for equal paths nearly cancel, so unequal scattering could change even its sign.", "In r²SCAN, LAK and HSE06 the Hall tensor's terms change sharply with energy, which our row of energies may not resolve, so at 295 K it may be 10% off or more."]}, "run_times": ["r²SCAN relaxation of the crystal, with a search for lower electronic states, in our DFT code (1 atoms): 210 s on 32 vCPUs (AMD EPYC).", "r²SCAN Fermi sheets at 295 K, with their orbits in a magnetic field, in our DFT code (1 atoms): 194 s on 16 vCPUs (Intel Xeon).", "r²SCAN Fermi sheets at 0 K, with their orbits in a magnetic field, in our DFT code, 2 runs (1 atoms): 15 to 50 s each on 16 vCPUs (AMD EPYC).", "PBEsol Fermi sheets at 295 K, with their orbits in a magnetic field, in our DFT code (1 atoms): 227 s on 16 vCPUs (Intel Xeon).", "LAK Fermi sheets at 295 K, with their orbits in a magnetic field, in our DFT code (1 atoms): 349 s on 16 vCPUs (AMD EPYC).", "HSE06 Fermi sheets at 295 K, with their orbits in a magnetic field, in our DFT code, in which at least one calculation stopped for want of memory: 30 s on 16 vCPUs (Intel Xeon).", "HSE06 Fermi sheets at 295 K, with their orbits in a magnetic field, in our DFT code (1 atoms): 27 s on 16 vCPUs (AMD EPYC).", "r²SCAN with spin–orbit coupling Fermi sheets at 295 K, with their orbits in a magnetic field, in our DFT code, in which at least one calculation stopped for want of memory: 34 s on 16 vCPUs (AMD EPYC).", "r²SCAN with spin–orbit coupling Fermi sheets at 295 K, with their orbits in a magnetic field, in our DFT code (1 atoms): 24 s on 16 vCPUs (AMD EPYC).", "r²SCAN phonons and their Hall coefficient, in our DFT code (1 atoms): 79 s on 32 vCPUs (Intel Xeon).", "PBEsol relaxation of the crystal, with a search for lower electronic states, in our DFT code (1 atoms): 11 s on 32 vCPUs (Intel Xeon).", "PBEsol phonons and their Hall coefficient, in our DFT code (1 atoms): 68 s on 32 vCPUs (Intel Xeon).", "RPBE relaxation of the crystal, with a search for lower electronic states, in our DFT code (1 atoms): 15 s on 32 vCPUs (Intel Xeon).", "RPBE phonons and their Hall coefficient, in our DFT code (1 atoms): 143 s on 32 vCPUs (Intel Xeon).", "r²SCAN Fermi sheets at 295 K, for the sum over their triangles, in our DFT code (1 atoms): 155 s on 16 vCPUs (Intel Xeon).", "PBEsol Fermi sheets at 295 K, for the sum over their triangles, in our DFT code (1 atoms): 122 s on 16 vCPUs (Intel Xeon).", "LAK Fermi sheets at 295 K, for the sum over their triangles, in our DFT code (1 atoms): 173 s on 16 vCPUs (AMD EPYC).", "HSE06 Fermi sheets at 295 K, for the sum over their triangles, in our DFT code (1 atoms): 842 s on 16 vCPUs (Intel Xeon).", "r²SCAN with spin–orbit coupling Fermi sheets at 295 K, for the sum over their triangles, in our DFT code (1 atoms): 446 s on 16 vCPUs (Intel Xeon)."]}